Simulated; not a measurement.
{"formula": "Sm2NiMnO6", "space_group": "P2_1/c", "property": "refractive index and optical absorption", "method": {"name": "r²SCAN+U by independent particles, moved to HSE06's gap, without excitons, local fields, phonons or spin–orbit coupling", "program": "our DFT code", "known_error": "We have no test on magnets or with 4f electrons held in the core, and in our tests on 54 other crystals with direct gaps over 1.2 eV, it missed the refractive index measured below the gap by 3% on average."}, "notes": ["In a magnet one shift for all transitions is crude, and those within an ion's own shell, which colour many such crystals, are missing. The 4f electrons of Sm are held in the core, so every transition from or to them is missing, and the real crystal can absorb light below these onsets.", "The onsets share the error of HSE06's gap. In our tests on 44 magnetic insulators of 3d metals, HSE06 missed the measured gap, mostly an edge of absorption, by 0.7 eV on average, and was usually too wide.", "Coordinates of k are in the reciprocal axes of the conventional cell.", "The remaining notes are on the crystal's structure and ground state.", "Sm is calculated as trivalent, with its 4f electrons held in the core, so their moment and levels are left out. Its PAW file is pslibrary's, regenerated with an added f projector that was set by agreement with VASP.", "Sm's empty 4f level may really lie below the conduction band, and narrow the gap.", "In our tests on oxides, the gap in r²SCAN with a U missed measured ones by 0.5 eV on average, and was about as often too wide as too narrow.", "r²SCAN+U can choose the wrong magnetic order, or give one to a crystal that really has none."], "structure": {"cell": {"a": 5.33, "b": 5.533, "c": 9.277, "beta": 124.92}, "sites": [["Sm", "4e", 0.2351, 0.0594, 0.7494], ["Ni", "2a", 0, 0, 0], ["Mn", "2d", 0.5, 0, 0.5], ["O", "4e", 0.1666, 0.1953, 0.4547], ["O", "4e", 0.259, 0.7141, 0.4519], ["O", "4e", 0.3474, 0.0236, 0.2584]], "relaxed_in": "r²SCAN+U (U = 2.4 eV on Ni and 1.7 eV on Mn)", "starting_structure": "a calculated one from the Materials Project"}, "values": {"refractive_index_at_long_wavelengths": 2.32, "electronic_permittivity": 5.39, "refractive_index_at_589_nm": 2.45, "refractive_index_at_589_nm_by_polarisation": {"at 20° from c": 2.43, "at 15° from a": 2.46, "along b": 2.47}, "birefringence_at_long_wavelengths": 0.034, "birefringence_at_589_nm": 0.043, "abbe_number": 11, "onset_of_direct_absorption_at_1_per_μm_eV": 3.34, "onset_above_band_gap_eV": 0.4, "onset_of_direct_absorption_at_10_per_μm_eV": 3.4, "direct_absorption_at_589_nm_per_μm": 0, "efficiency_of_an_ideal_solar_cell_0.5_μm_thick_by_direct_absorption_percent": 1.7}, "ground_state": {"method": "r²SCAN+U", "program": "our DFT code", "energy_above_hull_meV_per_atom": 0, "magnetic_order_without_4f_moments": "ferromagnetic"}, "notes_on_the_results": {"notes": ["Every transition is moved up by 1.00 eV, which makes the least direct gap 3.34 eV, as in HSE06. The band gap in HSE06 is 2.94 eV, and without phonons nothing is absorbed between the two.", "The transition across r²SCAN+U's least direct gap, at the zone-boundary point k = (0.5, 0.5, −0.5), is forbidden or nearly so: its Kane energy 2|p|²/m is under 0.01 eV. The first transition at that point whose mean Kane energy is 1 eV or more lies 1.01 eV higher. But absorption is strong just above that gap, so the transition across the least direct gap doesn't describe the edge.", "The polarisations' onsets lie close together: their spread, from where one reaches 1 per μm to where all do, is 0.04 eV.", "Up to 10 eV, the mean ε₂, smoothed, has peaks of 6.9 at 3.6 eV, 4.2 at 5.8 eV and 6.0 at 8.8 eV.", "Sunlight (AM1.5G) offers 2.2 mA/cm² above the band gap of 2.94 eV, of which a film 500 nm thick on a mirror, with no reflection at its front, absorbs 0.7 by direct transitions. With only the radiative loss of a perfect absorber with that gap, a film's efficiency would be 1.7%. With so indirect a gap a real film also absorbs with a phonon's help, as silicon does, and could be far more efficient."]}, "run_times": {"this_property": ["Our DFT code, HSE06 single point with band energies (20 atoms, 36 k-points, bands at 9 k-points, spin-polarised): 8.6 min on 16 vCPUs (AMD EPYC).", "Our DFT code, r²SCAN+U single point with independent-particle optics, 2 runs (20 atoms, 200 k-points, spin-polarised): 59 s (1 k-point for the optics, 68 empty bands) and 17 min (93 empty bands) on 16 vCPUs (AMD EPYC).", "Together these used 7.0 vCPU-hours."]}}